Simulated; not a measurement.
{"formula": "BaCu2Ga", "space_group": "Pmmn", "property": "plasma frequency and Fermi velocity", "method": {"name": "r²SCAN", "program": "The DFT code and BoltzTraP2 26.3.1", "known_error": "In our tests on 28 metals, its plasma frequencies missed the measured ones by 13% in the median and were mostly too high, most of all in the magnets Fe and FeSn, at 1.7 and 2.6 times the measured."}, "notes": ["BoltzTraP2 interpolated the bands from 3520 irreducible k-points. The sums over the Fermi surface are at 300 K, without spin–orbit coupling. The plasma frequency is Drude's, unscreened. All electrons are taken to have one mean free path λ, which isn't calculated. Correlations that make electrons heavier are left out."], "caution": "The crystal's structure or ground state is in some doubt; see the notes after the results.", "values": {"plasma_frequency_eV": 4.27, "rms_fermi_velocity_1e5_m_per_s": 5.77, "resistivity_times_mean_free_path_1e-16_ohm_m2": 16.7, "lowest_plasma_frequency_eV": 2.27, "highest_plasma_frequency_eV": 5.17, "resistivity_times_mean_free_path_along_best_axis_1e-16_ohm_m2": 12.3, "resistivity_times_mean_free_path_along_worst_axis_1e-16_ohm_m2": 38.3}, "structure": {"origin_choice": 2, "cell": {"a": 4.311, "b": 6.817, "c": 6.096}, "sites": [["Ba", "2a", 0.25, 0.25, 0.1056], ["Cu", "4e", 0.25, 0.0645, 0.5812], ["Ga", "2b", 0.25, 0.75, 0.3724]], "relaxed_in": "r²SCAN", "starting_structure": "a calculated one from the Alexandria database"}, "ground_state": {"method": "r²SCAN", "program": "dft", "energy_above_hull_meV_per_atom": 19, "magnetic_order": "none"}, "notes_on_the_results": {"notes": ["The plasma frequency is 5.17 eV along a, 4.78 along b and 2.27 along c, with a root mean square of 4.27. On their own k-mesh, these sums have 0.47 states per eV and atom at the Fermi level.", "The resistivity times λ is 12.3 × 10⁻¹⁶ Ω m² along a, 13.9 along b and 38.3 along c, with a harmonic mean of 16.7.", "The remaining notes are on the crystal's structure and ground state.", "Another structure of this formula, one from the Materials Project in space group R-3m, lies 14 meV per atom below the crystal."]}, "run_times": {"this_property": ["r²SCAN single point with band energies (8 atoms, 240 k-points, bands at 81 k-points): 28 s on 4 vCPUs (Intel Xeon).", "r²SCAN single point with band energies, 10 runs (8 atoms, 240 k-points): from 8 s (bands at 200 k-points) to 30 s (bands at 320 k-points) on 16 vCPUs, summing to 2.9 min.", "BoltzTraP2, band interpolation and Boltzmann transport, 4 runs (8 atoms, 6 bands): from 5 s (81 irreducible k-points) to 16 s (1,320 irreducible k-points) on 4 vCPUs (AMD EPYC), summing to 38 s.", "BoltzTraP2, band interpolation and Boltzmann transport (8 atoms, 6 bands, 3,520 irreducible k-points): 51 s on 32 vCPUs (AMD EPYC).", "Together these used 78 vCPU-minutes."]}}